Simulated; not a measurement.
{"formula": "La4ZnGaN", "space_group": "Cmcm", "property": "relaxed structure and formation energy", "method": {"name": "r²SCAN", "program": "dft", "known_error": "On alloys and other crystals with few anions or none in our tests, it missed measured formation enthalpies by 0.05 eV per atom and volumes by 1.5% on average. Its competing phases and elements may have used any of our builds. Put on one zero, their energies agreed within 0.13 meV per atom in nine of ten, but about one magnetic run in fifty ended in another state."}, "notes": ["A learned potential took the relaxation's first steps, and DFT finished it. No distortion of lower symmetry was looked for, except any that an order of spins or orbitals brings, so the crystal may be unstable against one.", "The hull is built from a list of measured and predicted phases of these elements, in the same method. Most of those were relaxed by a learned potential and then loosely by DFT, which in a few left the potential's cell as it was.", "The states at the Fermi level are averaged over about 0.1 eV.", "A label such as La1 counts that element's sites, in the structure's order.", "Our list of phases has no other structure of this formula, so none was compared."], "values": {"formation_energy_eV_per_atom": -0.723, "energy_above_hull_meV_per_atom": 53, "cohesive_energy_eV_per_atom": 4.27, "band_gap_eV": 0.0, "states_at_fermi_level_per_eV_per_atom": 0.23, "unenhanced_sommerfeld_coefficient_mJ_per_K2_per_mol_of_atoms": 0.55, "density_g_per_cm3": 6.01, "volume_Å3_per_atom": 27.81, "magnetic_order": "none", "dimensions_of_bonding": 3, "is_polar": false, "nearest_neighbours_Å": {"La–N": 2.57, "La–Zn": 2.95, "La–Ga": 2.99}, "neighbours": {"La1": "1 N at 2.60 Å, 3 Zn (1 at 2.95 and 2 at 3.73 Å), 4 La at 3.66 Å and 2 Ga at 3.74 Å", "La2": "1 N at 2.57 Å, 3 Ga (1 at 2.99 and 2 at 3.74 Å), 4 La at 3.64 Å and 2 Zn at 3.73 Å", "La3": "2 N at 2.58 Å (180° apart), 2 Ga at 3.12 Å, 2 Zn at 3.14 Å and 8 La (4 at 3.64, 2 at 3.65 and 2 at 3.66 Å)", "Zn": "9 La (1 at 2.95, 4 at 3.14 and 4 at 3.73 Å) and 1 Ga at 3.55 Å", "Ga": "9 La (1 at 2.99, 4 at 3.12 and 4 at 3.74 Å) and 1 Zn at 3.55 Å", "N": "6 La (1 at 2.57, 4 at 2.58 and 1 at 2.60 Å) [NLa₆ octahedron]"}, "lowest_mixture_of_other_formulas": [{"formula": "La3GaN", "space_group": "Pm-3m", "share_of_atoms": 0.714, "formation_energy_eV_per_atom": -0.955, "structure_is_by_analogy": true}, {"formula": "LaZn", "space_group": "Pm-3m", "share_of_atoms": 0.286, "formation_energy_eV_per_atom": -0.329, "structure_is_from": "the Materials Project"}], "energy_above_that_mixture_meV_per_atom": 53}, "structure": {"cell": {"a": 7.287, "b": 14.659, "c": 7.29}, "sites": [["La", "4c", 0, 0.073, 0.25], ["La", "4c", 0, 0.4257, 0.25], ["La", "8d", 0.25, 0.25, 0], ["Zn", "4c", 0, 0.8718, 0.25], ["Ga", "4c", 0, 0.63, 0.25], ["N", "4c", 0, 0.2503, 0.25]], "relaxed_in": "r²SCAN", "before_relaxation": {"source": "a calculated one from the Alexandria database", "space_group": "Cmcm", "cell": {"a": 7.288, "b": 14.728, "c": 7.286}, "sites": [["La", "4c", 0, 0.0761, 0.25], ["La", "4c", 0, 0.4234, 0.25], ["La", "8d", 0.25, 0.25, 0], ["Zn", "4c", 0, 0.8725, 0.25], ["Ga", "4c", 0, 0.6294, 0.25], ["N", "4c", 0, 0.2499, 0.25]]}}, "notes_on_the_results": {"notes": ["The formation energy is relative to double hcp La, hcp Zn, α-Ga and N₂ molecules.", "No lower state came from starting with parallel spins.", "It has no gap, as the valence and conduction bands overlap, by at least 0.27 eV."]}, "run_times": {"relaxation_and_ground_state": ["The learned potential PET-MAD, first guess at the structure, which DFT may not use (14 atoms): 9 s on 4 vCPUs (Intel Xeon).", "r²SCAN single point, 2 runs (14 atoms): 50 s (90 k-points, light settings) and 87 s (36 k-points, spin-polarised) on 4 vCPUs (Intel Xeon).", "r²SCAN single point, 3 runs (14 atoms): from 10 s to 18 s (both of those: 90 k-points, spin-polarised, light settings) on 16 vCPUs, summing to 39 s.", "r²SCAN relaxation (14 atoms, 96 k-points, 6 steps): 10 s on 16 vCPUs (AMD EPYC).", "r²SCAN single point with band energies, 4 runs (14 atoms, 144 k-points): from 13 s (bands at 26 k-points) to 33 s (bands at 127 k-points) on 16 vCPUs, summing to 93 s.", "Together these used 48 vCPU-minutes."]}}